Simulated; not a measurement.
{"formula": "C3H10CdCl3N", "space_group": "Pnma", "property": "electric field gradients and quadrupole couplings", "method": {"name": "r²SCAN+rVV10", "program": "dft", "known_error": "In our tests on 74 crystals, 83 quadrupole couplings of various elements lay typically 10% from the measured ones, and within 25% four times in five, though small ones can be far off."}, "notes": ["The gradients are for atoms at rest. Vzz is the tensor's principal value of largest size. A coupling is the size of eQVzz/h, for the isotope's tabulated quadrupole moment Q (Stone, IAEA, INDC(NDS)-0833, 2021). A site's number counts its element's sites in the structure's order.", "Our tests had no ²H, and no ¹⁴N in a molecule. Where water or a CH₃, NH₃ or NH₄ group turns, a measured coupling is an average, and can be far smaller.", "The remaining notes are on the crystal's structure and ground state.", "The gap in r²SCAN+rVV10 is typically 20 to 30% too narrow, by our tests."], "structure": {"cell": {"a": 14.145, "b": 6.646, "c": 8.806}, "sites": [["N", "4c", 0.1964, 0.25, 0.4792], ["H", "4c", 0.1643, 0.25, 0.2463], ["H", "4c", 0.2572, 0.25, 0.5451], ["H", "8d", 0.0808, 0.0583, 0.4423], ["H", "8d", 0.1204, 0.0734, 0.6352], ["H", "8d", 0.1875, 0.5644, 0.4974], ["H", "8d", 0.2307, 0.6158, 0.7982], ["Cd", "4a", 0, 0, 0], ["C", "4c", 0.227, 0.25, 0.3177], ["C", "8d", 0.142, 0.0651, 0.5169], ["Cl", "4c", 0.1385, 0.25, 0.9221], ["Cl", "4c", 0.3912, 0.25, 0.6617], ["Cl", "4c", 0.472, 0.25, 0.2762]], "relaxed_in": "r²SCAN+rVV10", "starting_structure": "a calculated one from the Materials Project"}, "values": {"sites": {"N": {"Vzz_1e21_V_per_m2": -2.09, "asymmetry": 0.04, "isotope": "14N", "quadrupole_coupling_size_MHz": 1.03, "highest_NQR_line_MHz": 0.783}, "H1": {"Vzz_1e21_V_per_m2": 2.69, "asymmetry": 0.08, "isotope": "2H", "quadrupole_coupling_size_MHz": 0.186, "highest_NQR_line_MHz": 0.143}, "H2": {"Vzz_1e21_V_per_m2": 2.56, "asymmetry": 0.01, "isotope": "2H", "quadrupole_coupling_size_MHz": 0.177, "highest_NQR_line_MHz": 0.133}, "H3": {"Vzz_1e21_V_per_m2": 2.71, "asymmetry": 0.09, "isotope": "2H", "quadrupole_coupling_size_MHz": 0.187, "highest_NQR_line_MHz": 0.144}, "H4": {"Vzz_1e21_V_per_m2": 2.7, "asymmetry": 0.07, "isotope": "2H", "quadrupole_coupling_size_MHz": 0.186, "highest_NQR_line_MHz": 0.143}, "H5": {"Vzz_1e21_V_per_m2": 2.72, "asymmetry": 0.09, "isotope": "2H", "quadrupole_coupling_size_MHz": 0.188, "highest_NQR_line_MHz": 0.145}, "H6": {"Vzz_1e21_V_per_m2": 2.75, "asymmetry": 0.09, "isotope": "2H", "quadrupole_coupling_size_MHz": 0.19, "highest_NQR_line_MHz": 0.147}, "Cd": {"Vzz_1e21_V_per_m2": -2.82, "asymmetry": 0.6}, "C1": {"Vzz_1e21_V_per_m2": 4.08, "asymmetry": 0.09}, "C2": {"Vzz_1e21_V_per_m2": 4.06, "asymmetry": 0.06}, "Cl1": {"Vzz_1e21_V_per_m2": -7.22, "asymmetry": 0.15, "Vzz_axis": "towards a neighbouring H", "isotope": "35Cl", "quadrupole_coupling_size_MHz": 14.3, "highest_NQR_line_MHz": 7.16}, "Cl2": {"Vzz_1e21_V_per_m2": -4.76, "asymmetry": 0.43, "Vzz_axis": "at 28° to the line to its nearest atom, an H", "isotope": "35Cl", "quadrupole_coupling_size_MHz": 9.4, "highest_NQR_line_MHz": 4.84}, "Cl3": {"Vzz_1e21_V_per_m2": -8.14, "asymmetry": 0.14, "Vzz_axis": "towards a neighbouring H", "isotope": "35Cl", "quadrupole_coupling_size_MHz": 16.1, "highest_NQR_line_MHz": 8.07}}}, "ground_state": {"method": "r²SCAN+rVV10", "program": "dft", "energy_above_hull_meV_per_atom": 73, "magnetic_order": "none"}, "notes_on_the_results": {"notes": ["By Löwdin's projections, Cl1's p orbital along the axis of Vzz holds 1.96 electrons, and the two across it 1.87 each on average; Cl2's p orbital along the axis of Vzz holds 1.93 electrons, and the two across it 1.88 each on average; Cl3's p orbital along the axis of Vzz holds 1.96 electrons, and the two across it 1.86 each on average. These counts move charge from anions to cations, so they compare only between sites with like neighbours, and to about 0.03 electron. In our tests an imbalance of under 0.2 electron followed the gradient poorly."]}, "run_times": {"this_property": ["r²SCAN+rVV10 single point with electric field gradients (72 atoms, 48 k-points): 24 s on 16 vCPUs (AMD EPYC).", "r²SCAN+rVV10 single point (72 atoms, 48 k-points): 31 s on 16 vCPUs (AMD EPYC).", "Together these used 15 vCPU-minutes."]}}